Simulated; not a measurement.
{"conductor": "OsAl (CsCl type)", "fault": "a fault with a vector of about [0.44 -0.38 0.5], which began as the Al-rich antiphase boundary on (2 1 0), with the vector 1/2[1 -1 1]", "series": ["Planar faults in OsAl (CsCl type)", "The Al-rich antiphase boundary on (2 1 0), with the vector 1/2[1 -1 1], in CsCl type conductors"], "method_of_the_energies": "Plane-wave PAW DFT in our DFT code, at 0 K, without vibrations or spin–orbit coupling. The periodic cell has 58 atoms, and two faults about 19 Å apart, which an inversion makes alike. r²SCAN relaxed its atoms (to 0.015 eV/Å, on a coarser mesh, and without the program's test for saddles) and its third vector. The energies are single points on a mesh of 608 k-points in the whole zone, in 2 layers along the normal, with a Gaussian smearing of 0.15 eV extrapolated to none, and with the search for lower electronic states on. Those in PBEsol and RPBE are on r²SCAN's structures, scaled evenly to each method's own bulk volume. The plane waves fade out smoothly around 540 eV in r²SCAN, 450 eV in PBEsol and 450 eV in RPBE. The fault's energy is the excess over the perfect crystal, on the same k-points in the plane, so that much of their error cancels. This fault is off the crystal's composition, so its energy depends on the chemical potential of Al. It's given at that of elemental Al, the highest possible, at which the compound needn't be stable. It rises by 0.80 J/m² for each eV by which that potential is lower. Its negative value means that the compound isn't stable beside elemental Al.", "method_of_the_resistance": "Landauer transmission at zero bias between two semi-infinite perfect crystals, from plane-wave PAW DFT in our DFT code, in r²SCAN, PBEsol, LAK (the meta-GGA of Lebeda, Aschebrock and Kümmel) and PBEsol+SOC (with spin–orbit coupling), all on one structure. The junction's potential comes from a slab of 74 atoms, with about 15 Å or more of each crystal, k-points that span 38 Å or more, a Gaussian smearing of 0.1 eV and no search for lower electronic states. The program then solved that slab again with Fermi–Dirac occupations at 300 K, on k-points that it chose for an error of 2% in the resistance (272 inequivalent ones in r²SCAN, where the table of runs counts the first run's). Each crystal's potential comes from a bulk run of its own. The plane waves fade out smoothly around 540 eV in r²SCAN, 330 eV in PBEsol, 570 eV in LAK and 330 eV in PBEsol+SOC. The conductance per area, G, is averaged over the electrons' energies at 300 K, with the atoms at rest, and is summed over 471 inequivalent k-points in r²SCAN, which the program refined. With G₁ and G₂ the perfect crystals' ballistic conductances, the specific resistance is 1/G − (1/G₁ + 1/G₂)/2, a formula that takes the arriving electrons' directions to be randomised. 1 fΩ m² is 10⁻¹⁵ Ω m². The junction is one fault of the periodic cell, cut midway to the next on each side, and not relaxed again.", "structure_found_by": "The crystal above a plane was moved by the vector, which has a part along the normal, so that atomic layers are missing or doubled there. The plane's place was chosen to leave it Al-rich. r²SCAN relaxed that from a shaken start, in its smallest repeat. So it's the sharp fault, with no search for a wider or rebuilt one.", "tests": "For four faults in Cu, Ru and NiAl, a cell about 1.5 times as long, on finer meshes, changed the energy by under 1% and the resistance by under 3%. On 15 ordered grain boundaries in 11 conductors, 25 Å of each crystal in the slab changed the resistance by at most 0.5%. As a second code, SIESTA with TBtrans repeated 21 of our smaller general boundaries and faults in PBEsol, on the same structures and by the same formula. Of those, 9 had guests, and all were drawn at random. Our DFT code's whole resistance differed from SIESTA's by a median 0.9%, and by at most 19%.", "lab_check": "We found no usable measurement of the resistance of a boundary or fault in such a compound. On elemental metals' clean boundaries this method missed its lab check, as in earlier studies, since real polycrystals resisted up to several times as much. These energies haven't been compared with measurements.", "geometry": {"r²SCAN_lattice_constants_A": [2.998, 2.998, 2.998], "further_slide_as_it_relaxed_A": 0.4, "Al_atoms_beyond_the_formula's_per_nm2": 5.0}, "doubts": ["Some of these results are doubtful; see the notes after them."], "energy_at_the_chemical_potential_of_elemental_Al_J_m2": {"r²SCAN": -0.434, "PBEsol": -0.313, "RPBE": -0.327}, "resistance": {"r²SCAN": {"specific_resistance_fOhm_m2": 2.07, "conductance_per_fOhm_m2": 0.3557, "perfect_crystal's_ballistic_conductance_per_fOhm_m2": 1.34, "percent_of_channels_reflected": 73.5, "program's_estimate_of_the_k_sum's_error_in_the_conductance_percent": 1.7}, "PBEsol": {"specific_resistance_fOhm_m2": 1.95, "conductance_per_fOhm_m2": 0.3707, "perfect_crystal's_ballistic_conductance_per_fOhm_m2": 1.35, "percent_of_channels_reflected": 72.4, "program's_estimate_of_the_k_sum's_error_in_the_conductance_percent": 1.6}, "LAK": {"specific_resistance_fOhm_m2": 2.19, "conductance_per_fOhm_m2": 0.3397, "perfect_crystal's_ballistic_conductance_per_fOhm_m2": 1.33, "percent_of_channels_reflected": 74.4, "program's_estimate_of_the_k_sum's_error_in_the_conductance_percent": 1.6}, "PBEsol+SOC": {"specific_resistance_fOhm_m2": 2.1, "conductance_per_fOhm_m2": 0.3433, "perfect_crystal's_ballistic_conductance_per_fOhm_m2": 1.24, "percent_of_channels_reflected": 72.3, "program's_estimate_of_the_k_sum's_error_in_the_conductance_percent": 1.7}}, "its_range_across_methods_as_percent_of_their_mean": 11.3, "resistivity_that_one_such_fault_across_a_line_every_10_nm_would_add_uOhm_cm": {"r²SCAN": 20.7, "PBEsol": 19.5, "LAK": 21.9, "PBEsol+SOC": 21.0}, "copper_by_the_same_methods": {"of": "the mean of six asymmetric high-angle grain boundaries", "specific_resistance_fOhm_m2": {"r²SCAN": 0.185, "PBEsol": 0.184, "LAK": 0.19}, "this_one's_over_that": {"r²SCAN": 11, "PBEsol": 11, "LAK": 12}}, "the_fault": {"about": "In r²SCAN, against the perfect crystal with as many atoms, so that the excess volume and the changes in pairs include the change of composition. An atom is disturbed if its dozen or so nearest neighbours lie, as a root mean square, over 0.26 Å from their places on either side, where one of the wrong element counts as missing.", "repeat's_area_A2": 20.1, "excess_volume_A3_per_A2": 0.04, "disturbed_atoms_per_nm2": 39.8, "thickness_of_their_layer_A": 4.4, "change_in_pairs_within_2.8_A_per_nm2": {"Al–Al": 29.9, "Al–Os": -39.8, "Os–Os": 10.0}, "shortest_distances_A": {"Al–Al": {"here": 2.63, "in_the_bulk": 3.0}, "Al–Os": {"here": 2.51, "in_the_bulk": 2.6}, "Os–Os": {"here": 2.62, "in_the_bulk": 3.0}}, "roomiest_hole's_distance_to_its_atoms_A": {"here": 1.76, "in_the_bulk": 1.68}}, "structure": {"repeat_in_the_plane_A": [[2.9976, 0.0, 0.0], [0.0, 6.7028, 0.0]], "lower_crystal": {"fills_the_heights_below_A": -0.335, "vectors_A": [[-2.9976, 0.0, 0.0], [0.0, -6.7028, 0.0], [0.0, 2.6811, 1.3406]], "atoms_A": [["Al", 0.0, 0.0, 0.0], ["Os", -1.499, 0.67, 2.011]]}, "atoms_between_A": [["Al", 0.0, 0.0, 0.0], ["Os", 1.499, 4.683, 0.657], ["Al", 0.0, 2.691, 1.364], ["Os", 1.499, 0.669, 1.997], ["Al", 0.0, 5.359, 2.668], ["Os", 1.499, 3.365, 3.379], ["Al", 0.001, 1.33, 3.997], ["Os", 1.5, 6.019, 4.681], ["Al", 0.001, 4.036, 5.424], ["Os", 1.5, 1.979, 5.99], ["Al", 0.001, 6.678, 6.686], ["Os", 1.5, 4.7, 7.529], ["Al", 0.001, 2.693, 7.892], ["Os", 1.5, 0.794, 8.75], ["Al", 0.001, 5.584, 9.394], ["Al", 1.5, 3.53, 10.086], ["Os", 0.0, 1.618, 10.731], ["Al", 1.499, 6.422, 11.588], ["Os", 0.001, 4.414, 11.952], ["Al", 1.499, 2.436, 12.795], ["Os", 0.001, 0.432, 13.49], ["Al", 1.5, 5.078, 14.056], ["Os", 0.001, 3.096, 14.799], ["Al", 1.5, 1.082, 15.483], ["Os", 0.001, 5.75, 16.101], ["Al", 1.5, 3.757, 16.812], ["Os", 0.002, 1.743, 17.483], ["Al", 1.5, 6.424, 18.116], ["Os", 0.002, 4.432, 18.823], ["Al", 1.501, 2.413, 19.48]], "upper_crystal": {"fills_the_heights_above_A": 19.815, "vectors_A": [[-2.9976, 0.0, 0.0], [0.0, -6.7028, 0.0], [0.0, 2.6811, 1.3406]], "atoms_A": [["Al", 1.501, 2.413, 19.48], ["Os", 0.002, 3.083, 21.49]]}}, "notes_on_the_results": {"doubts": ["Its two sides slid by a further 0.4 Å, so its vector is now about [0.44 -0.38 0.5] in the conventional cell's three vectors, and its values aren't those of the ideal antiphase boundary."]}, "run_times": ["r²SCAN relaxation of the bulk, in our DFT code (2 atoms): 8 s on one H100.", "r²SCAN relaxation of the faulted cell, in our DFT code (58 atoms): 175 s on 16 vCPUs (Intel Xeon).", "r²SCAN single points of the grains' perfect crystals, in our DFT code, 2 runs (2 atoms): 22 to 421 s each on 16 vCPUs (Intel Xeon).", "r²SCAN single point of the bicrystal, in our DFT code (58 atoms): 460 s on 32 vCPUs (AMD EPYC).", "PBEsol relaxation of the bulk, in our DFT code, 2 runs (1 to 2 atoms): 5 to 8 s each on 16 vCPUs (AMD EPYC, Intel Xeon).", "PBEsol single point of the bicrystal, in our DFT code (58 atoms): 235 s on 32 vCPUs (AMD EPYC).", "PBEsol single points of the grains' perfect crystals, in our DFT code (2 atoms): 76 s on 16 vCPUs (Intel Xeon).", "RPBE relaxation of the bulk, in our DFT code, 2 runs (1 to 2 atoms): 6 to 9 s each on 16 vCPUs (AMD EPYC, Intel Xeon).", "RPBE single point of the bicrystal, in our DFT code (58 atoms): 432 s on 32 vCPUs (Intel Xeon).", "RPBE single points of the grains' perfect crystals, in our DFT code (2 atoms): 128 s on 16 vCPUs (Intel Xeon).", "r²SCAN relaxation of the bulk, in our DFT code (1 atoms): 6 s on 16 vCPUs (AMD EPYC).", "r²SCAN single point of elemental Al, in our DFT code (1 atoms): 21 s on 16 vCPUs (Intel Xeon).", "PBEsol single point of elemental Al, in our DFT code (1 atoms): 6 s on 16 vCPUs (AMD EPYC).", "RPBE single point of elemental Al, in our DFT code (1 atoms): 6 s on 16 vCPUs (AMD EPYC).", "r²SCAN transmission in our DFT code (74 atoms): 7,802 s on 32 vCPUs (AMD EPYC 9755).", "PBEsol transmission in our DFT code (74 atoms): 1,723 s on 32 vCPUs (AMD EPYC 9755).", "LAK transmission in our DFT code (74 atoms): 9,715 s on 32 vCPUs (Intel Xeon).", "PBEsol+SOC transmission in our DFT code (74 atoms): 9,318 s on 32 vCPUs (AMD EPYC)."]}